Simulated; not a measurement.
{"formula": "NbPt3", "space_group": "P2_1/m", "property": "relaxed structure and ground state", "method": {"name": "r²SCAN", "program": "VASP 6.6.1", "in_general": "The crystal is relaxed with density functional theory in VASP, a plane-wave PAW code, using r²SCAN, a meta-GGA functional, with spin. DFT starts from a learned potential's guess (PET-MAD or PET-OMat) where that lies near the starting structure, and from the starting structure too where the guess goes far. A few collinear magnetic orders are tried wherever a moment survives, and the relaxation keeps the starting symmetry unless such an order lowers it. All this is at 0 K, for perfectly ordered crystals, without zero-point energy, spin–orbit coupling, a Hubbard U or long-range dispersion forces. VASP gives the energies, forces and stresses, and our own optimiser moves the atoms and the cell, with the stress corrected for the finite cutoff."}, "values": {"volume_Å3_per_atom": 15.64, "density_g_per_cm3": 18.0, "formation_energy_eV_per_atom": -0.726, "cohesive_energy_eV_per_atom": 6.57, "band_gap_eV": 0.0, "magnetic_order": "none"}, "structure": {"cell": {"a": 4.897, "b": 5.568, "c": 9.34, "beta": 100.68}, "sites": [["Nb", "2e", 0.1202, 0.25, 0.3775], ["Nb", "2e", 0.2868, 0.25, 0.8724], ["Pt", "2e", 0.7073, 0.25, 0.1281], ["Pt", "2e", 0.8915, 0.25, 0.6243], ["Pt", "4f", 0.2083, 0.0015, 0.1227], ["Pt", "4f", 0.3807, 0.5011, 0.6259]], "relaxed_in": "r²SCAN", "starting_structure": "a calculated one from the Materials Project", "before_relaxation": {"space_group": "P2_1/m", "cell": {"a": 4.908, "b": 5.582, "c": 9.37, "beta": 100.65}, "sites": [["Nb", "2e", 0.1201, 0.25, 0.3779], ["Nb", "2e", 0.2867, 0.25, 0.8724], ["Pt", "2e", 0.7069, 0.25, 0.1278], ["Pt", "2e", 0.8907, 0.25, 0.6246], ["Pt", "4f", 0.2083, 0.0016, 0.1228], ["Pt", "4f", 0.3809, 0.5009, 0.6259]]}}, "notes_on_the_results": {"notes": ["Relaxed NbPt₃: space group P2_1/m, 16 atoms in the primitive cell, 15.64 Å³ per atom, 18.00 g/cm³", "Neighbours: Nb1 has 12 Pt at 2.74 to 2.85 Å [anticuboctahedron]. Nb2 has 12 Pt at 2.73 to 2.85 Å [cuboctahedron]. Pt1 has 4 Nb (2 at 2.78, 1 at 2.79 and 1 at 2.85 Å) and 8 Pt at 2.78 to 2.83 Å [cuboctahedron]. Pt2 has 4 Nb (1 at 2.73, 1 at 2.74 and 2 at 2.78 Å) and 8 Pt (2 at 2.77, 2 at 2.83 and 4 at 2.87 Å) [anticuboctahedron]. Pt3 has 8 Pt at 2.77 to 2.87 Å and 4 Nb at 2.80 to 2.85 Å [cuboctahedron]. Pt4 has 8 Pt at 2.77 to 2.87 Å and 4 Nb (2 at 2.80, 1 at 2.81 and 1 at 2.82 Å) [anticuboctahedron]. The shortest Nb–Nb distance is 3.92 Å.", "Formation energy: −0.726 eV per atom, from bcc Nb (space group Im-3m) and fcc Pt (space group Fm-3m).", "Cohesive energy: 6.57 eV per atom, from free atoms. The elements' own are Nb 6.40, Pt 5.65. These all leave out spin–orbit coupling, which usually lowers a free atom's energy more than a bound one's, and so would probably lower the crystal's cohesive energy by up to about 0.42 eV per atom.", "Magnetism: no moments. No lower state came from starting with parallel spins.", "Band gap (r²SCAN): none, so it is a metal. The density of states at the Fermi level, averaged over about 0.1 eV, is 0.40 per eV per atom."]}, "run_times": {"this_calculation": ["VASP, r²SCAN single point (16 atoms, 24 k-points, spin-polarised, light settings): 7.0 min on 4 vCPUs (AMD EPYC).", "VASP, r²SCAN single point, 3 runs (16 atoms): from 3.2 min (108 k-points, light settings) to 11 min (108 k-points, spin-polarised, light settings) on 16 vCPUs, summing to 24 min.", "The learned potential PET-OMat, finite-difference Hessian to precondition DFT's relaxation (16 atoms): 10 s on 4 vCPUs (AMD EPYC).", "VASP, r²SCAN relaxation (16 atoms, 90 k-points, 2 steps): 7.1 min on 16 vCPUs (AMD EPYC).", "VASP, r²SCAN single point with band energies (16 atoms, 192 k-points, bands at 168 k-points): 63 min on 16 vCPUs (AMD EPYC).", "Together these used 26 vCPU-hours."]}}